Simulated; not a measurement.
{"formula": "B2S2O9", "space_group": "C2", "property": "Bader charges", "method": {"name": "r²SCAN+rVV10, with Bader's analysis of the density", "program": "our DFT code", "known_error": "In our tests on over 100 crystals, our DFT code's and VASP's mean charges of an element differed by 0.01 e in the median, and by about 0.3 e at most, in perchlorates, where our DFT code's match a calculation with all the electrons."}, "notes": ["Sites are numbered by element in the order of the structure's list, and are given only where an element's atoms differ by 0.05 e or more.", "A Bader charge is not an oxidation state: in a salt it's usually smaller, and in an alloy it also counts how the atoms share the space.", "Our own script averages the atoms' charges, and gives any maximum of the density on a bond between two like atoms of a non-metal or metalloid to those atoms.", "The remaining notes are on the crystal's structure and ground state.", "The gap in r²SCAN+rVV10 is typically 20 to 30% too narrow, by our tests."], "structure": {"cell": {"a": 7.769, "b": 4.151, "c": 8.459, "beta": 95.16}, "sites": [["B", "4c", 0.0019, 0, 0.8536], ["S", "4c", 0.1679, 0.4986, 0.7291], ["O", "2a", 0, 0.8552, 0], ["O", "4c", 0.0361, 0.7659, 0.7253], ["O", "4c", 0.1321, 0.2671, 0.8615], ["O", "4c", 0.166, 0.1614, 0.208], ["O", "4c", 0.1685, 0.3501, 0.5798]], "relaxed_in": "r²SCAN+rVV10", "starting_structure": "a calculated one from the Materials Project"}, "values": {"mean_charges_e": {"B": 2.46, "S": 4.07, "O": -1.45}, "charges_of_unlike_sites_e": {"O1": -1.62, "O2": -1.47, "O3": -1.46, "O4": -1.46, "O5": -1.33}, "mean_basin_volumes_Å3": {"B": 1.1, "S": 3.5, "O": 14.1}}, "ground_state": {"method": "r²SCAN+rVV10", "program": "our DFT code", "energy_above_hull_meV_per_atom": 0, "magnetic_order": "none"}, "run_times": {"this_property": ["Our DFT code, r²SCAN+rVV10 single point with Bader charges (13 atoms, 300 k-points): 11 s on 16 vCPUs (Intel Xeon)."]}}